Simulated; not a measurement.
{"formula": "Cu2InAlTe4", "space_group": "I-4", "property": "orbital make-up of the electronic states", "method": {"name": "r²SCAN+rVV10, with Löwdin's projections of the states", "program": "our DFT code", "known_error": "In our tests on 61 crystals, our DFT code and VASP agreed within 0.05 eV on a centre and 1 point on a share nine times in ten, but another choice of orbitals often changes a share by 10 to 60% of itself, and typically moves a centre by 0.1 eV, or by 0.3 for an early metal's d and 0.7 for a metal's p."}, "notes": ["Our DFT code projects the states on free atoms' orbitals, made orthogonal by Löwdin's method, and our own script averages over energy, so counts and shares are approximate.", "A shell's centre is the mean energy of the middle 80% of its filled states, over all its element's atoms, and its marks are the means around their 10% and 90% points. Its count includes its share of the bonds, so a formally empty shell has one too.", "The shares of the highest filled and the lowest empty state are means over any states that are degenerate with them. Those within 0.3 eV can differ, since a flatter band nearby can outweigh that state.", "The rest of the states lies in shells that aren't named, such as most elements' outer s, or in no orbital, as between the atoms. Most metals' empty p shells aren't projected on, so their neighbours' counts and shares take in part of that weight.", "These states are calculated without spin–orbit coupling, which would split In 5p and Te 5p.", "The remaining notes are on the crystal's structure and ground state.", "r²SCAN+rVV10 puts Cu's and Ag's filled d levels too high, so such a compound's gap is typically 0.6 to 1.1 eV too narrow, and can close.", "With spin–orbit coupling a gap in r²SCAN+rVV10 is usually too narrow, so it needn't be nearer the real one than the gap without."], "structure": {"cell": {"a": 6.106, "c": 12.182}, "sites": [["Cu", "2a", 0, 0, 0], ["Cu", "2c", 0, 0.5, 0.25], ["In", "2b", 0, 0, 0.5], ["Al", "2d", 0, 0.5, 0.75], ["Te", "8g", 0.2286, 0.2372, 0.1304]], "relaxed_in": "r²SCAN+rVV10", "starting_structure": "a calculated one, made by putting other elements into a structure from the Materials Project or the Crystallography Open Database and relaxing it with the learned potential PET-OMat"}, "values": {"filled_shells": {"Cu 3d": {"electrons_per_atom": 9.8, "centre_eV": -2.17, "lower_mark_eV": -3.4, "upper_mark_eV": -1.1}, "In 5s": {"electrons_per_atom": 1.2, "centre_eV": -6.43, "lower_mark_eV": -11.5, "upper_mark_eV": -3.1}, "In 5p": {"electrons_per_atom": 1.7, "centre_eV": null, "lower_mark_eV": null, "upper_mark_eV": -1.4}, "Al 3p": {"electrons_per_atom": 1.8, "centre_eV": null, "lower_mark_eV": null, "upper_mark_eV": -1.7}, "Te 5s": {"electrons_per_atom": 1.7, "centre_eV": -11.75, "lower_mark_eV": -12.4, "upper_mark_eV": -8.2}, "Te 5p": {"electrons_per_atom": 4.5, "centre_eV": -3.29, "lower_mark_eV": -5.6, "upper_mark_eV": -0.9}}, "shares_within_0.3_eV_of_the_valence_band_top_percent": {"Te 5p": 60, "Cu 3d": 32, "In 5p": 1, "Te 5s": 1, "Al 3p": 1, "the rest": 4}, "shares_within_0.3_eV_of_the_conduction_band_bottom_percent": {"Te 5p": 37, "In 5s": 34, "Te 5s": 7, "Al 3p": 6, "Cu 3d": 4, "In 5p": 1, "the rest": 11}, "shares_of_the_highest_filled_state_percent": {"Te 5p": 64, "Cu 3d": 30, "Te 5s": 1, "the rest": 4}, "shares_of_the_lowest_empty_state_percent": {"In 5s": 28, "Te 5s": 23, "Te 5p": 21, "Cu 3d": 1, "the rest": 26}}, "ground_state": {"method": "r²SCAN+rVV10", "program": "our DFT code", "energy_above_hull_meV_per_atom": 3, "magnetic_order": "none"}, "notes_on_the_results": {"notes": ["Part of In 5p lies far down, among the s bands, which pull its lower mark down to −11.8 eV, and can pull its centre too, which comes out at −4.91 eV, so neither is given as a value.", "Part of Al 3p lies far down, among the s bands, which pull its lower mark down to −11.8 eV, and can pull its centre too, which comes out at −5.39 eV, so neither is given as a value.", "Energies are from the valence-band top, and states are counted down to −12 eV, or −17 for In 5s, In 5p, Al 3p, Te 5s and Te 5p. A shell may have gaps between its marks, so its centre is a mean and needn't be a level. Weight in a distant band can pull a mark far out, and the centre too."]}, "run_times": {"this_property": ["Our DFT code, r²SCAN+rVV10 single point with density of states (8 atoms, 6×6×6 k-mesh, 10×10×10 k-mesh for the density of states): 50 s on 16 vCPUs (Intel Xeon)."]}}